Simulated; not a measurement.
{"formula": "Mg2Al2Te5", "space_group": "P-3m1", "property": "effective masses", "method": {"name": "r²SCAN+rVV10 without spin–orbit coupling or phonons, as the bare bands' conductivity masses, averaged over each edge's carriers at 300 K", "program": "The DFT code and BoltzTraP2 26.3.1", "known_error": "In our tests against HSE06 with spin–orbit coupling, r²SCAN's mean masses were 8% off for the electrons of 12 semiconductors and 13% off for the holes of nine, which were mostly too light."}, "notes": ["A carrier's mass is the harmonic mean over directions.", "The distance to the next band is the least at one k-point, among the states within 0.1 eV of the edge.", "Spin–orbit coupling on its heavy atoms can change the masses markedly.", "Values are capped at 50 mₑ. A heavier mass is only rough, and the interpolation's noise can make it far too light.", "Coordinates of k are in the reciprocal axes of the conventional cell.", "The remaining notes are on the crystal's structure and ground state.", "Without spin–orbit coupling, a narrow gap in r²SCAN+rVV10 of a compound of Sb, Te, Hg or Tl can be too wide as well as too narrow.", "With spin–orbit coupling a gap in r²SCAN+rVV10 is usually too narrow, so it needn't be nearer the real one than the gap without."], "caution": "Some of these results are doubtful; see the notes after them.", "values": {"electron_mass_mₑ": 0.35, "electron_masses_by_direction_mₑ": {"in the ab plane": 0.27, "along c": 0.84}, "electron_density_of_states_mass_mₑ": 0.94, "effective_density_of_conduction_states_at_300_K_per_cm3": 2.3e+19, "conduction_bottom_at": "M", "distance_to_the_next_conduction_band_eV": 0.13, "hole_mass_mₑ": 1.4, "hole_masses_by_direction_mₑ": {"in the ab plane": 0.92, "along c": "over 50"}, "hole_density_of_states_mass_mₑ": 4.7, "effective_density_of_valence_states_at_300_K_per_cm3": 2.6e+20, "valence_top_at": "near k = (0.07, 0, 0.33)", "distance_to_the_next_valence_band_eV": 0.0}, "structure": {"cell": {"a": 4.215, "c": 17.465}, "sites": [["Mg", "2d", "1/3", "2/3", 0.099], ["Al", "2d", "1/3", "2/3", 0.6697], ["Te", "1a", 0, 0, 0], ["Te", "2d", "1/3", "2/3", 0.3978], ["Te", "2d", "1/3", "2/3", 0.8139]], "relaxed_in": "r²SCAN+rVV10", "starting_structure": "a calculated one from the Alexandria database"}, "ground_state": {"method": "r²SCAN+rVV10", "program": "dft", "energy_above_hull_meV_per_atom": 32, "magnetic_order": "none"}, "notes_on_the_results": {"notes": ["Holes, whose edge lies at a point near k = (0.07, 0, 0.33): 0.92 mₑ in the ab plane and 180 along c, with a harmonic mean of 1.37. Their density-of-states mass, with all bands and valleys, is 4.71 mₑ. At the edge's own wavevector, the next band lies 0.18 eV lower. Among the states within 0.1 eV of the edge, that vertical distance falls to zero.", "With spin–orbit coupling the valence top is at Γ, so the holes' masses may differ from these."]}, "run_times": {"this_property": ["r²SCAN+rVV10 single point with band energies, 2 runs (9 atoms, 36 k-points): 6 s (bands at 1 k-point) and 12 s (bands at 27 k-points) on 4 vCPUs (AMD EPYC).", "r²SCAN+rVV10 single point with band energies, 5 runs (9 atoms, 36 k-points): from 9 s (bands at 141 k-points) to 18 s (bands at 320 k-points) on 16 vCPUs (AMD EPYC), summing to 69 s.", "BoltzTraP2, band interpolation and Boltzmann transport (9 atoms, 8 bands, 640 irreducible k-points): 19 s on 4 vCPUs (AMD EPYC).", "Together these used 21 vCPU-minutes."]}}